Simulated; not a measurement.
{"formula": "LuSeI", "space_group": "Pmmn", "property": "orbital make-up of the electronic states", "method": {"name": "r²SCAN+rVV10, with Löwdin's projections of the states", "program": "our DFT code", "known_error": "In our tests on 61 crystals, our DFT code and VASP agreed within 0.05 eV on a centre and 1 point on a share nine times in ten, but another choice of orbitals often changes a share by 10 to 60% of itself, and typically moves a centre by 0.1 eV, or by 0.3 for an early metal's d and 0.7 for a metal's p."}, "notes": ["Our DFT code projects the states on free atoms' orbitals, made orthogonal by Löwdin's method, and our own script averages over energy, so counts and shares are approximate.", "A shell's centre is the mean energy of the middle 80% of its filled states, over all its element's atoms, and its marks are the means around their 10% and 90% points. Its count includes its share of the bonds, so a formally empty shell has one too.", "Energies are from the valence-band top, and states are counted down to −12 eV, or −17 for Lu 5d, Se 4p and I 5p. A shell may have gaps between its marks, so its centre is a mean and needn't be a level. Weight in a distant band can pull a mark far out, and the centre too.", "The shares of the highest filled and the lowest empty state are means over any states that are degenerate with them. Those within 0.3 eV can differ, since a flatter band nearby can outweigh that state.", "The rest of the states lies in shells that aren't named, such as most elements' outer s, or in no orbital, as between the atoms. Most metals' empty p shells aren't projected on, so their neighbours' counts and shares take in part of that weight.", "The d shell of Lu is wide enough to take in part of the neighbours' states, so its weight in the filled states can be too high.", "r²SCAN puts Lu's filled 4f levels too high, so their centre is too shallow.", "These states are calculated without spin–orbit coupling, which would split I 5p, Lu 4f and Se 4p.", "The remaining notes are on the crystal's structure and ground state.", "The gap in r²SCAN+rVV10 is typically 20 to 30% too narrow, by our tests.", "With spin–orbit coupling a gap in r²SCAN+rVV10 is usually too narrow, so it needn't be nearer the real one than the gap without."], "structure": {"origin_choice": 2, "cell": {"a": 4.11, "b": 5.523, "c": 8.805}, "sites": [["Lu", "2a", 0.25, 0.25, 0.1227], ["Se", "2b", 0.25, 0.75, 0.0932], ["I", "2b", 0.25, 0.75, 0.6341]], "relaxed_in": "r²SCAN+rVV10", "starting_structure": "a calculated one, made by putting other elements into a structure from the Materials Project or the Crystallography Open Database and relaxing it with the learned potential PET-OMat"}, "values": {"filled_shells": {"Lu 5d": {"electrons_per_atom": 1.9, "centre_eV": null, "lower_mark_eV": null, "upper_mark_eV": -1.1}, "Lu 4f": {"electrons_per_atom": 14.0, "centre_eV": -4.3, "lower_mark_eV": -4.4, "upper_mark_eV": -4.3}, "Se 4p": {"electrons_per_atom": 4.7, "centre_eV": -2.01, "lower_mark_eV": -3.6, "upper_mark_eV": -0.7}, "I 5p": {"electrons_per_atom": 5.3, "centre_eV": -1.68, "lower_mark_eV": -3.0, "upper_mark_eV": -0.6}}, "shares_within_0.3_eV_of_the_valence_band_top_percent": {"I 5p": 52, "Se 4p": 42, "Lu 5d": 4, "Lu 4f": 1, "the rest": 1}, "shares_within_0.3_eV_of_the_conduction_band_bottom_percent": {"Lu 5d": 79, "Se 4p": 8, "I 5p": 6, "the rest": 7}, "shares_of_the_highest_filled_state_percent": {"Se 4p": 55, "I 5p": 42, "Lu 4f": 1, "the rest": 1}, "shares_of_the_lowest_empty_state_percent": {"Lu 5d": 75, "Se 4p": 9, "I 5p": 1, "the rest": 15}}, "ground_state": {"method": "r²SCAN+rVV10", "program": "our DFT code", "energy_above_hull_meV_per_atom": 0, "magnetic_order": "none"}, "notes_on_the_results": {"notes": ["Part of Lu 5d lies far down, among the s bands, which pull its lower mark down to −11.9 eV, and can pull its centre too, which comes out at −3.31 eV, so neither is given as a value."]}, "run_times": {"this_property": ["Our DFT code, r²SCAN+rVV10 single point with density of states (6 atoms, 90 k-points, 980-point k-mesh for the density of states): 32 s on 16 vCPUs (Intel Xeon)."]}}